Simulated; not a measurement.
{"formula": "FeZrF6", "space_group": "P-1", "property": "effective masses", "method": {"name": "r²SCAN+U without spin–orbit coupling or phonons, as the bare bands' conductivity masses, averaged over each edge's carriers at 300 K", "program": "The DFT code and BoltzTraP2 26.3.1"}, "notes": ["A carrier's mass is the harmonic mean over directions.", "The distance to the next band is the least at one k-point, among the states within 0.1 eV of the edge.", "The moments are held in their order, which a real crystal may have lost at 300 K. Another order, even of nearly the same energy, can halve or double a heavy mass.", "Values are capped at 50 mₑ. A heavier mass is only rough, and the interpolation's noise can make it far too light.", "These masses can depend strongly on the U, and with the same U two codes differed by a quarter in one of our tests. Real carriers in such a crystal may hop as small polarons, which are left out.", "The remaining notes are on the crystal's structure and ground state.", "In our tests on five chlorides and bromides, the gap in r²SCAN with a U was up to 1.5 eV too narrow. We have tested no fluoride, whose gap may be several eV too narrow.", "r²SCAN+U can choose the wrong magnetic order, or give one to a crystal that really has none."], "caution": "Some of these results are doubtful; see the notes after them.", "structure": {"cell": {"a": 5.46, "b": 5.521, "c": 5.687, "alpha": 61.53, "beta": 61.83, "gamma": 60.25}, "sites": [["Fe", "1a", 0, 0, 0], ["Zr", "1h", 0.5, 0.5, 0.5], ["F", "2i", 0.1651, 0.3443, 0.7452], ["F", "2i", 0.2478, 0.8349, 0.2526], ["F", "2i", 0.3455, 0.7469, 0.743]], "relaxed_in": "r²SCAN+U (U = 2.5 eV on Fe)", "starting_structure": "a calculated one from the Open Quantum Materials Database"}, "values": {"electron_mass_mₑ": 9.6, "electron_masses_by_direction_mₑ": {"at 8° from [101]": 4.5, "at 12° from [10−1]": 13, "at 5° from the normal to the ac plane": "over 50"}, "electron_density_of_states_mass_mₑ": 11, "effective_density_of_conduction_states_at_300_K_per_cm3": 9.5e+20, "distance_to_the_next_conduction_band_of_its_spin_eV": 0.01, "hole_mass_mₑ": 32, "hole_masses_by_direction_mₑ": {"along [10−1]": 11, "at 3° from [101]": "over 50", "at 2° from the normal to the ac plane": "over 50"}, "hole_density_of_states_mass_mₑ": 23, "effective_density_of_valence_states_at_300_K_per_cm3": 2.8e+21, "distance_to_the_next_valence_band_of_its_spin_eV": 2.07}, "ground_state": {"method": "r²SCAN+U", "program": "dft", "energy_above_hull_meV_per_atom": 20, "magnetic_order": "antiferromagnetic"}, "notes_on_the_results": {"notes": ["Electrons: 4.53 mₑ at 8° from [101], 13.0 at 12° from [10−1] and 75 at 5° from the normal to the ac plane, with a harmonic mean of 9.63. Their density-of-states mass, with all bands and valleys, is 11.3 mₑ. At the edge's own wavevector, the next band of its spin lies 0.05 eV higher. Among the states within 0.1 eV of the edge, that vertical distance falls to about 0.01 eV.", "Holes: 10.8 mₑ along [10−1], 3700 at 3° from [101] and 74000 at 2° from the normal to the ac plane, with a harmonic mean of 32.2. Their density-of-states mass, with all bands and valleys, is 22.9 mₑ. At the edge's own wavevector, the next band of its spin lies 2.09 eV lower. Among the states within 0.1 eV of the edge, that vertical distance falls to about 2.07 eV.", "The magnetic cell is twice as large as the crystal's primitive cell. That folds the bands, so the next band can be the same one, brought from another wavevector.", "The remaining notes are on the crystal's structure and ground state.", "The crystal's relaxation moved far from the starting structure."], "on_the_method": {"known_error": "We have no test on magnets or on bands as narrow as its electrons' and holes', whose masses depend strongly on the functional and the U, and whose real carriers often hop as small polarons."}}, "run_times": {"this_property": ["r²SCAN+U single point with band energies, 6 runs (16 atoms, 196 k-points, spin-polarised): from 29 s (bands at 114 k-points) to 64 s (bands at 302 k-points) on 16 vCPUs, summing to 4.3 min.", "BoltzTraP2, band interpolation and Boltzmann transport (16 atoms, 14 bands, 556 irreducible k-points): 14 s on 4 vCPUs (AMD EPYC).", "Together these used 70 vCPU-minutes."]}}